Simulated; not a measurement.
{"formula": "C12H12MnN10O2S2", "space_group": "P2_1/c", "property": "altermagnetism and spin splitting", "method": {"name": "r²SCAN+rVV10", "program": "dft", "known_error": "Its classing of a given order agreed with a second analysis for all 137 antiferromagnets in our tests, and r²SCAN overstated the largest splitting by 40% in the one metal that we set against photoemission (Yang et al., arXiv:2405.12575)."}, "notes": ["These values belong to the calculated collinear order, which may well not be the real one, and another order would have others.", "In the calculated order, spins are opposed in all of the Mn–Mn pairs at 8.06 Å and in none at 8.08 Å. The real crystal's pattern can be another.", "The splittings leave out spin–orbit coupling, and are between each band and the same band of the other spin at its k-point. A mean splitting is over a mesh of 251 k-points that is skewed to keep off the planes where symmetry allows no splitting. Bands are paired in order of energy, which understates a splitting where they cross.", "The remaining notes are on the crystal's structure and ground state.", "Without a U, the gap in r²SCAN+rVV10 of a compound with moments on an open d shell can be several times too narrow.", "r²SCAN+rVV10 can choose the wrong magnetic order, or give one to a crystal that really has none."], "caution": "Some of these results are doubtful; see the notes after them.", "structure": {"cell": {"a": 8.078, "b": 12.871, "c": 9.707, "beta": 121.21}, "sites": [["Mn", "2a", 0, 0, 0], ["C", "4e", 0.0973, 0.1457, 0.7821], ["C", "4e", 0.129, 0.5448, 0.8749], ["C", "4e", 0.1851, 0.6114, 0.1252], ["C", "4e", 0.3212, 0.6649, 0.5171], ["C", "4e", 0.3302, 0.5395, 0.1988], ["C", "4e", 0.3658, 0.0285, 0.6036], ["O", "4e", 0.2102, 0.1218, 0.148], ["N", "4e", 0.0116, 0.5664, 0.7186], ["N", "4e", 0.0601, 0.1766, 0.6382], ["N", "4e", 0.0845, 0.6118, 0.9626], ["N", "4e", 0.2354, 0.6004, 0.5412], ["N", "4e", 0.2673, 0.0268, 0.4438], ["H", "4e", 0.1586, 0.1923, 0.1352], ["H", "4e", 0.2119, 0.181, 0.8912], ["H", "4e", 0.1483, 0.6691, 0.1862], ["H", "4e", 0.2703, 0.1061, 0.2625], ["H", "4e", 0.419, 0.5368, 0.3286], ["H", "4e", 0.4807, 0.0855, 0.6619], ["S", "4e", 0.4372, 0.7528, 0.4805]], "relaxed_in": "r²SCAN+rVV10", "starting_structure": "a measured one from the Crystallography Open Database"}, "values": {"is_altermagnet": true, "largest_spin_moment_within_a_sphere_μB": 4.2, "wave_type": "d", "mean_splitting_in_the_top_1_eV_of_filled_states_eV": 0.0, "mean_splitting_in_the_bottom_1_eV_of_empty_states_eV": 0.0, "largest_splitting_in_those_filled_states_eV": 0.001, "is_clearly_below_other_sorts_of_order": false, "best_other_order_less_best_altermagnet_meV_per_magnetic_atom": 0.0}, "ground_state": {"method": "r²SCAN+rVV10", "program": "dft", "energy_above_hull_meV_per_atom": 224, "magnetic_order": "antiferromagnetic", "kind_of_order_is_decided_in_this_method": false}, "notes_on_the_results": {"notes": ["It is an altermagnet, of d-wave type. No translation or inversion takes one spin's atoms to the other's, but a twofold screw rotation does. So the two spins' bands are split, with a sign that changes across two surfaces through Γ. Of the orders that were searched, the best that isn't an altermagnet lies within 0.5 meV per Mn of it, which is too close to rank. That compares the best order of each sort on the structure and k-points of the search's rougher runs, and so leaves out what each gains by relaxing. An order that alternates from cell to cell is no altermagnet. For each of the 7 distinct ways to double the cell, the one that is most like this order was also run, with no atom moved from this order's own relaxed structure. The lowest of those, which alternates across the (1 0 −1) planes, lies within 0.5 meV per Mn of it, which is too close to rank. The energy that is given for the best other order counts the lowest of the doubled cells too.", "The remaining notes are on the crystal's structure and ground state.", "Its volume ends 7% smaller and its cell's a ends 7% shorter than in the measured structure from which it began. The calculation leaves out thermal and zero-point expansion.", "The magnetic order is undecided, since the lowest states are too close to rank with confidence. The spins lie 8.1 Å or more apart and hardly couple, so they would be paramagnetic at all but the lowest temperatures."]}, "run_times": {"this_property": ["r²SCAN+rVV10 single point with band energies (78 atoms, 48 k-points, bands at 125 k-points, spin-polarised): 3.7 min on 16 vCPUs (Intel Xeon).", "r²SCAN+rVV10 single point, 8 runs (spin-polarised): from 65 s to 1.8 min (both of those: 156 atoms, 16 k-points) on 16 vCPUs (Intel Xeon), summing to 11 min.", "Together these used 3.8 vCPU-hours."]}}